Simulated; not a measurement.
{"formula": "SrCoNi", "space_group": "Imma", "property": "magnetic ground state among collinear orders", "method": {"name": "r²SCAN", "program": "dft", "known_error": "On metals of V to Ni other than oxides and halides in our tests, it told rightly whether a magnet has a net moment or is an antiferromagnet in 82 of 96, made strong magnets' net moments 14% too large on average, and gave moments to 13 of 22 that have no magnetic order. Its competing phases and elements may have used any of our builds. Put on one zero, their energies agreed within 0.13 meV per atom in nine of ten, but about one magnetic run in fifty ended in another state."}, "notes": ["The moments are spins alone, and a site's is that within a sphere whose radius is about 0.4 of its atom's shortest bond.", "Moments that are too large can reverse the polarisation's sign, as they do in iron.", "r²SCAN puts the magnetic metals Cr, Fe and Co too low in energy beside many of their compounds, so one that has been made can seem unstable, most of all where that element is among its competing phases.", "In our tests r²SCAN made most magnetic metals' net moments too large, a few by over half. A weak moment can be several times too large, and even a large one may not be real."], "caution": "Some of these results are doubtful; see the notes after them.", "structure": {"cell": {"a": 5.008, "b": 5.472, "c": 7.602}, "sites": [["Sr", "4e", 0, 0.25, 0.6218], ["Ni", "4a", 0, 0, 0], ["Co", "4c", 0.25, 0.25, 0.25]], "relaxed_in": "r²SCAN", "starting_structure": "a guess, made by putting other elements into a known structure and scaling its cell"}, "values": {"magnetic_order": "ferromagnetic", "kind_of_order_is_decided_in_this_method": true, "net_moment_μB_per_formula_unit": 1.7, "magnetisation_T": 0.38, "site_moments_μB": {"Sr": -0.1, "Ni": 0.33, "Co": 1.81}, "spin_polarisation_at_fermi_level_percent": -44, "list_of_orders": [{"order": "parallel spins", "energy_meV_per_magnetic_atom": 0}, {"order": "spins opposed in none of the Co–Co pairs at 2.50 Å and 1/4 at 4.68 Å", "energy_meV_per_magnetic_atom": 21}, {"order": "spins opposed in none of the Co–Co pairs at 2.50 Å and half at 4.68 Å", "energy_meV_per_magnetic_atom": 30}, {"order": "spins opposed in none of the Co–Co pairs at 2.50 Å and all at 4.68 Å", "energy_meV_per_magnetic_atom": 66}, {"order": "spins opposed in all of the Co–Co pairs at 2.50 Å and all at 4.68 Å", "energy_meV_per_magnetic_atom": 155}]}, "ground_state": {"method": "r²SCAN", "program": "dft", "energy_above_hull_meV_per_atom": 296}, "notes_on_the_results": {"notes": ["By their coarse meshes of k-points, the list's energies can be several meV off.", "The polarisation is averaged over about 0.1 eV, and is negative since it favours the minority spin.", "This is the lowest state found from 12 collinear starts. The list's distances and energies, per Co, are from rougher runs with fewer k-points, on the structure relaxed from parallel spins. With the two compared states relaxed and with the full k-points, the best other state (spins opposed in none of the pairs at 2.50 Å and half at 4.68 Å) lies 5.1 meV per Co higher. The list leaves out further states, from +99 up.", "The best other state, which lay at +30 meV per Co in the rougher runs, has relaxed into a structure that differs from the ground state's by a strain of up to 4.5% and shifts of up to 0.02 Å. A start with parallel spins that is relaxed from there reaches no clearly lower form."]}}